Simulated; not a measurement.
{"formula": "Cs3BaNi2F9", "space_group": "P-3m1", "property": "refractive index and optical absorption", "method": {"name": "r²SCAN+U by independent particles, moved to HSE06's gap, without excitons, local fields, phonons or spin–orbit coupling", "program": "dft", "known_error": "We have no test on magnets, and in our tests on 54 other crystals with direct gaps over 1.2 eV, it missed the refractive index measured below the gap by 3% on average."}, "notes": ["In a magnet one shift for all transitions is crude, and those within an ion's own shell, which colour many such crystals, are missing.", "The onsets share the error of HSE06's gap. In our tests on 44 magnetic insulators of 3d metals, HSE06 missed the measured gap, mostly an edge of absorption, by 0.7 eV on average, and was usually too wide.", "Coordinates of k are in the reciprocal axes of the conventional cell.", "The remaining notes are on the crystal's structure and ground state.", "In our tests on five chlorides and bromides, the gap in r²SCAN with a U was up to 1.5 eV too narrow. We have tested no fluoride, whose gap may be several eV too narrow.", "r²SCAN+U can choose the wrong magnetic order, or give one to a crystal that really has none."], "structure": {"cell": {"a": 6.223, "c": 7.822}, "sites": [["Cs", "1a", 0, 0, 0], ["Cs", "2d", "1/3", "2/3", 0.3129], ["Ba", "1b", 0, 0, 0.5], ["Ni", "2d", "1/3", "2/3", 0.8535], ["F", "3e", 0.5, 0, 0], ["F", "6i", 0.1847, 0.8153, 0.701]], "relaxed_in": "r²SCAN+U (U = 2.4 eV on Ni)", "starting_structure": "a calculated one from the Alexandria database"}, "values": {"refractive_index_at_long_wavelengths": 1.58, "electronic_permittivity": 2.48, "refractive_index_at_589_nm": 1.59, "birefringence_at_long_wavelengths": 0.003, "birefringence_at_589_nm": 0.004, "abbe_number": 74, "onset_of_direct_absorption_at_1_per_μm_eV": 6.6, "onset_above_band_gap_eV": 0.2, "onset_of_direct_absorption_at_10_per_μm_eV": 6.69, "direct_absorption_at_589_nm_per_μm": 0, "efficiency_of_an_ideal_solar_cell_0.5_μm_thick_by_direct_absorption_percent": 0.0}, "ground_state": {"method": "r²SCAN+U", "program": "dft", "energy_above_hull_meV_per_atom": 48, "magnetic_order": "antiferromagnetic"}, "notes_on_the_results": {"notes": ["Every transition is moved up by 1.09 eV, which makes the least direct gap 6.44 eV, as in HSE06. The band gap in HSE06 is 6.40 eV, and without phonons nothing is absorbed between the two.", "The transition across r²SCAN+U's least direct gap, at a point near k = (0.39, 0.22, 0), is forbidden or nearly so: its Kane energy 2|p|²/m is under 0.01 eV. No transition at that point up to 3.0 eV higher has a mean Kane energy of 1 eV.", "The polarisations' onsets lie close together: their spread, from where one reaches 1 per μm to where all do, is 0.05 eV.", "Up to 13 eV, the mean ε₂, smoothed by 0.1 eV, has 7 peaks, of which the lowest in energy and the most prominent are 0.97 at 6.8 eV, 1.9 at 10.2 eV, 2.3 at 11.1 eV and 2.2 at 11.7 eV."]}, "run_times": {"this_property": ["HSE06 single point with band energies (15 atoms, 18 k-points, bands at 3 k-points, spin-polarised): 62 s on 16 vCPUs (Intel Xeon).", "r²SCAN+U single point with independent-particle optics (15 atoms, 144 k-points, 136 bands, k·p interpolation between the k-points, spin-polarised): 3.8 min on 4 vCPUs (Intel Xeon).", "r²SCAN+U single point with independent-particle optics (15 atoms, 144 k-points, 1 k-point for the optics, 47 empty bands, spin-polarised): 2.7 min on 4 vCPUs (Intel Xeon).", "Together these used 42 vCPU-minutes."]}}